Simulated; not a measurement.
{"formula": "KICl2", "space_group": "P2_1/c", "property": "effective masses", "method": {"name": "r²SCAN+rVV10 without spin–orbit coupling or phonons, as the bare bands' conductivity masses, averaged over each edge's carriers at 300 K", "program": "The DFT code and BoltzTraP2 26.3.1"}, "notes": ["A carrier's mass is the harmonic mean over directions.", "The distance to the next band is the least at one k-point, among the states within 0.1 eV of the edge.", "A density-of-states mass gives the effective density of states at 300 K, and can lie under the conductivity mass where a band isn't parabolic.", "Spin–orbit coupling on its heavy atoms can change the masses markedly.", "Spin–orbit coupling splits a degenerate valence top, and can make the holes' density-of-states mass lighter.", "Values are capped at 50 mₑ. A heavier mass is only rough, and the interpolation's noise can make it far too light.", "Coordinates of k are in the reciprocal axes of the conventional cell.", "The remaining notes are on the crystal's structure and ground state.", "The gap of a halide in r²SCAN+rVV10 is typically 25 to 35% too narrow, by our tests.", "With spin–orbit coupling a gap in r²SCAN+rVV10 is usually too narrow, so it needn't be nearer the real one than the gap without."], "caution": "Some of these results are doubtful; see the notes after them.", "structure": {"cell": {"a": 8.359, "b": 10.694, "c": 12.018, "beta": 107.04}, "sites": [["K", "4e", 0.0293, 0.1947, 0.4085], ["K", "4e", 0.4574, 0.066, 0.1899], ["I", "4e", 0.137, 0.5158, 0.3857], ["I", "4e", 0.2842, 0.5926, 0.9182], ["Cl", "4e", 0.0982, 0.1787, 0.1618], ["Cl", "4e", 0.2438, 0.0169, 0.5975], ["Cl", "4e", 0.3162, 0.6947, 0.7321], ["Cl", "4e", 0.3701, 0.1504, 0.9297]], "relaxed_in": "r²SCAN+rVV10", "starting_structure": "a calculated one from the Materials Project"}, "values": {"electron_mass_mₑ": 3.7, "electron_masses_by_direction_mₑ": {"at 14° from [10−1]": 2.1, "along b": 4.1, "at 7° from [101]": 12}, "electron_density_of_states_mass_mₑ": 5.1, "effective_density_of_conduction_states_at_300_K_per_cm3": 2.9e+20, "conduction_bottom_at": "near k = (0.24, 0, −0.52)", "distance_to_the_next_conduction_band_eV": 0.0, "hole_mass_mₑ": 16, "hole_masses_by_direction_mₑ": {"along a": 6.0, "along b": 49, "normal to the ab plane": "over 50"}, "hole_density_of_states_mass_mₑ": 13, "effective_density_of_valence_states_at_300_K_per_cm3": 1.2e+21, "valence_top_at": "zone-boundary point k = (0.5, 0.5, 0)", "distance_to_the_next_valence_band_eV": 0.0}, "ground_state": {"method": "r²SCAN+rVV10", "program": "dft", "energy_above_hull_meV_per_atom": 0, "magnetic_order": "none"}, "notes_on_the_results": {"notes": ["Holes, whose edge lies at the zone-boundary point k = (0.5, 0.5, 0): 6.05 mₑ along a, 49.2 along b and 140 normal to the ab plane, with a harmonic mean of 15.6. Their density-of-states mass, with all bands and valleys, is 13.4 mₑ. Two bands meet at the edge, to within 5 meV.", "The remaining notes are on the crystal's structure and ground state.", "The ground state's band edges weren't searched for again with spin–orbit coupling, so its gap with that may be too wide."], "on_the_method": {"known_error": "We have no test on bands as narrow as its electrons' and holes', whose masses depend strongly on the functional, and whose real carriers often hop as small polarons."}}, "run_times": {"this_property": ["r²SCAN+rVV10 single point with band energies, 7 runs (32 atoms, 12 k-points): from 11 s (bands at 2 k-points) to 2.4 min (bands at 320 k-points) on 16 vCPUs (AMD EPYC), summing to 8.3 min.", "BoltzTraP2, band interpolation and Boltzmann transport (32 atoms, 21 bands, 444 irreducible k-points): 13 s on 4 vCPUs (AMD EPYC).", "Together these used 2.2 vCPU-hours."]}}